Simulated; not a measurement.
{"formula": "TiRuRhGa", "space_group": "F-43m", "property": "relaxed structure and formation energy", "method": {"name": "r²SCAN", "program": "dft", "known_error": "On alloys and other crystals with few anions or none in our tests, it missed measured formation enthalpies by 0.05 eV per atom and volumes by 1.5% on average. Its competing phases and elements may have used one too. Put on one zero, their energies agreed within 0.13 meV per atom in nine of ten, but about one magnetic run in fifty ended in another state."}, "notes": ["A learned potential took the relaxation's first steps, and DFT finished it. No distortion of lower symmetry was looked for, except any that an order of spins or orbitals brings, so the crystal may be unstable against one.", "The hull is built from a list of measured and predicted phases of these elements, in the same method. Most of those were relaxed by a learned potential and then loosely by DFT, which in a few left the potential's cell as it was.", "In our tests the cohesive energies of 22 transition metals missed by 0.4 eV per atom on average, and a compound carries its elements' errors in proportion.", "The states at the Fermi level are averaged over about 0.1 eV.", "Our list of phases has no other structure of this formula, so none was compared."], "structure": {"cell": {"a": 6.054}, "sites": [["Ti", "4a", 0, 0, 0], ["Ru", "4c", 0.25, 0.25, 0.25], ["Rh", "4d", 0.75, 0.75, 0.75], ["Ga", "4b", 0.5, 0.5, 0.5]], "relaxed_in": "r²SCAN", "before_relaxation": {"source": "a calculated one from the Alexandria database", "space_group": "F-43m", "cell": {"a": 6.103}, "sites": [["Ti", "4a", 0, 0, 0], ["Ru", "4c", 0.25, 0.25, 0.25], ["Rh", "4d", 0.75, 0.75, 0.75], ["Ga", "4b", 0.5, 0.5, 0.5]]}}, "values": {"formation_energy_eV_per_atom": -0.898, "energy_above_hull_meV_per_atom": 0, "cohesive_energy_eV_per_atom": 5.71, "band_gap_eV": 0.0, "states_at_fermi_level_per_eV_per_atom": 0.07, "unenhanced_sommerfeld_coefficient_mJ_per_K2_per_mol_of_atoms": 0.15, "density_g_per_cm3": 9.63, "volume_Å3_per_atom": 13.87, "magnetic_order": "none", "dimensions_of_bonding": 3, "is_polar": false, "nearest_neighbours_Å": {"Ru–Ga": 2.62, "Ti–Rh": 2.62, "Ti–Ru": 2.62}, "neighbours": {"Ti": "4 Ru at 2.62 Å, 4 Rh at 2.62 Å and 6 Ga at 3.03 Å", "Ru": "4 Ti at 2.62 Å, 4 Ga at 2.62 Å and 6 Rh at 3.03 Å", "Rh": "4 Ti at 2.62 Å, 4 Ga at 2.62 Å and 6 Ru at 3.03 Å", "Ga": "4 Ru at 2.62 Å, 4 Rh at 2.62 Å and 6 Ti at 3.03 Å"}, "lowest_mixture_of_other_formulas": [{"formula": "Ti2Ru3Ga", "space_group": "P-3m1", "share_of_atoms": 0.462, "formation_energy_eV_per_atom": -0.754, "structure_is_by_analogy": true}, {"formula": "Rh2TiGa", "space_group": "I4/mmm", "share_of_atoms": 0.385, "formation_energy_eV_per_atom": -0.951, "structure_is_from": "OQMD"}, {"formula": "RuRh3Ga4", "space_group": "P4/mmm", "share_of_atoms": 0.154, "formation_energy_eV_per_atom": -0.673, "structure_is_from": "Alexandria"}], "energy_above_that_mixture_meV_per_atom": -81}, "notes_on_the_results": {"notes": ["The formation energy is relative to ω-Ti (lower in r²SCAN than its usual form), hcp Ru, fcc Rh and α-Ga.", "The relaxed crystal is itself among the listed phases, one from Alexandria.", "No lower state came from starting with parallel spins.", "It has no gap, as the valence and conduction bands overlap, by at least 0.23 eV."]}, "run_times": {"relaxation_and_ground_state": ["The learned potential PET-MAD, first guess at the structure, which DFT may not use (4 atoms): 12 s on 4 vCPUs (AMD EPYC).", "r²SCAN single point, 4 runs (4 atoms): from 5 s (8×8×8 k-mesh, light settings) to 7 s (8×8×8 k-mesh, spin-polarised, light settings) on 4 vCPUs (AMD EPYC), summing to 24 s.", "r²SCAN relaxation, 2 runs (4 atoms): 5 s (9×9×9 k-mesh, 4 steps) and 17 s (16×16×16 k-mesh, 3 steps) on 4 vCPUs (AMD EPYC).", "r²SCAN single point with band energies, 3 runs (4 atoms, 9×9×9 k-mesh): from 5 s (bands at 8 k-points) to 11 s (bands at 414 k-points) on 4 vCPUs (AMD EPYC), summing to 25 s.", "Together these used 5.5 vCPU-minutes."]}}